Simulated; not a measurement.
{"material": "amorphous Ge₂₉Sb₂₀Se₅₁", "family": "selector and phase-change alloys", "design": {"base": "Se", "second": "Sb", "second_percent": 20, "third": "Ge", "third_percent": 29, "fourth": null, "fourth_percent": 0}, "nominal_atomic_percent": {"Ge": 29.0, "Sb": 20.0, "Se": 51.0}, "method": "One cell of this glass, which learned potentials quenched from the melt and DFT then relaxed. One cell's values scatter about the glass's. The melts were cooled under a load, which was chosen to bring six trial glasses near their measured densities. So fast a quench leaves more disorder than a real glass has, and the composition may really crystallise or unmix. VASP then calculated the cells in r²SCAN+rVV10 at one k-point, without spin. A cell counts as relaxed if no force is over 0.15 eV/Å. A learned potential proposes how the ions follow a strain or a field, and directions in which it slides are pinned. That can leave one cell's modulus a fifth too high. The moduli are Voigt's averages, an upper bound. Neighbours are counted within 0.4 Å of the sum of their covalent radii but not across four-membered rings, and their means are over the atoms. The mean bond length averages each kind of bond's median. The formation energy is from the elements' crystals and molecules, whose runs had their own cutoff and k-meshes, with no correction. The electrons' responses are plain r²SCAN's. The spectrum is of independent electrons on a finer mesh, with the empty bands raised by HSE06's shift. Tauc's line is fitted where α is 100,000 to 400,000 per cm. The index is at 1550 nm, from that spectrum alone. The index leaves out the defects' absorption, below the Tauc gap or under 0.25 eV in r²SCAN. A nearly gapless cell's index can be a fifth from the others'.", "check_against_measurements": {"summary": "Against measurements on chalcogenide films and glasses, this method's mean error, and its root-mean-square error in a change, were: density 3% low and 4% (32 cases, and 1 with no value); Young's modulus 14% low and 20% (32 cases); index 7% high and 11% (18 cases); dielectric constant κ 4% high and 24% (8 cases, and 2 with no value); Tauc gap 22% low and 29% (27 cases). Over amorphous materials of all sorts, they were 1% high and 2% for 50 bond lengths, and 1% high and 13% for 53 coordination numbers. Between like materials the Tauc gap did no better than predicting no change. There were too few cases to judge dielectric constant κ. No formation energy or thermal conductivity was compared.", "properties": {"density": {"bar": "met", "least_change_taken_as_resolved": "10%"}, "Young's modulus": {"bar": "missed, with an error in a change of 20%, against a bar of 13% and 44% for predicting no change", "least_change_taken_as_resolved": "22%"}, "refractive index": {"bar": "missed, with an error in a change of 11%, against a bar of 3.5% and 22% for predicting no change", "least_change_taken_as_resolved": "13%"}, "mean bond length": {"bar": "missed, with an error in a change of 2.7% among films, against a bar of 2% and 22% for predicting no change", "least_change_taken_as_resolved": "4%"}, "mean coordination number": {"bar": "missed, with an error in a change of 13% (15% among films), against a bar of 10% and 69% for predicting no change", "least_change_taken_as_resolved": "17%"}}, "failed": {"Tauc gap, between like materials": "an error in a change of 29%, against a bar of 9% and 24% for predicting no change"}}, "atoms_in_the_cell": {"Ge": 29, "Sb": 20, "Se": 51}, "density_g_per_cm3": 4.891, "youngs_modulus_gpa": 24.629, "mean_coordination": 2.82, "mean_bond_length_angstrom": 2.535, "formation_energy_ev_per_atom": -0.117, "bulk_modulus_gpa": 20.112, "shear_modulus_gpa": 9.503, "failures": [], "structure_from_the_learned_potential": {"cubic_cell_side_angstrom": 14.215, "positions_angstrom": {"Ge": [[8.626, 12.658, 4.155], [1.966, 13.367, 2.201], [2.856, 7.373, 7.251], [8.663, 2.539, 4.204], [6.575, 9.238, 4.653], [2.652, 2.04, 4.922], [12.894, 9.343, 9.352], [2.784, 13.178, 12.478], [3.109, 8.855, 5.085], [2.308, 4.185, 7.886], [1.288, 13.495, 6.141], [8.509, 10.421, 7.777], [13.766, 12.435, 7.546], [8.203, 1.791, 1.101], [9.957, 12.729, 1.858], [11.935, 1.071, 0.456], [8.799, 4.391, 7.188], [0.95, 1.039, 9.566], [3.604, 12.511, 0.47], [6.621, 8.879, 13.92], [9.381, 5.843, 13.715], [6.424, 3.174, 14.194], [0.748, 0.172, 13.079], [4.43, 10.181, 0.253], [2.673, 0.199, 7.971], [10.287, 11.882, 8.709], [4.483, 1.676, 14.157], [2.818, 2.758, 1.518], [10.097, 9.322, 2.333]], "Sb": [[9.701, 7.302, 10.069], [1.362, 6.788, 10.706], [5.007, 5.983, 9.691], [2.272, 11.719, 4.409], [6.693, 3.914, 11.733], [11.315, 3.741, 6.503], [7.315, 0.619, 9.087], [8.988, 8.528, 5.884], [0.403, 5.343, 4.629], [11.198, 4.758, 10.639], [13.764, 11.976, 1.767], [6.606, 11.529, 11.191], [12.9, 7.506, 0.548], [8.601, 5.761, 2.113], [2.334, 11.367, 10.575], [5.121, 12.224, 5.947], [2.94, 6.778, 1.457], [3.968, 1.239, 11.559], [11.434, 2.352, 9.021], [13.368, 4.623, 0.381]], "Se": [[7.878, 10.9, 13.307], [12.08, 13.817, 2.624], [3.565, 8.281, 9.376], [3.723, 0.794, 3.216], [12.725, 13.579, 13.054], [7.533, 12.461, 6.966], [9.51, 0.07, 14.155], [10.931, 10.792, 0.682], [5.076, 9.754, 6.642], [7.373, 9.467, 9.638], [0.755, 6.408, 8.123], [11.529, 12.923, 6.96], [14.047, 13.142, 9.86], [7.218, 0.971, 3.174], [6.663, 0.774, 11.582], [9.903, 3.194, 2.198], [7.343, 4.202, 5.284], [3.108, 4.327, 10.263], [0.433, 1.209, 5.027], [0.964, 2.112, 11.706], [6.422, 11.476, 3.54], [13.981, 2.611, 8.306], [8.329, 3.11, 9.206], [10.162, 10.524, 4.42], [1.066, 7.405, 3.193], [14.052, 10.854, 4.082], [11.634, 7.648, 8.251], [7.822, 8.556, 1.997], [10.782, 7.67, 13.177], [7.583, 6.347, 12.202], [11.45, 10.843, 10.481], [11.455, 7.414, 2.738], [0.059, 10.112, 7.557], [9.299, 13.499, 10.183], [13.246, 3.976, 2.998], [6.184, 4.803, 1.693], [1.698, 5.09, 14.075], [4.522, 5.516, 7.156], [4.069, 1.787, 6.896], [4.091, 12.714, 8.847], [13.541, 5.223, 11.541], [5.586, 13.824, 0.578], [14.198, 9.014, 11.289], [10.194, 1.524, 5.66], [10.286, 3.759, 12.873], [4.924, 7.71, 3.809], [0.826, 1.292, 0.998], [2.829, 4.37, 4.433], [4.466, 10.055, 11.923], [2.282, 9.064, 0.417], [8.058, 6.533, 8.08]]}}, "structure_relaxed_by_dft": {"cubic_cell_side_angstrom": 14.275, "positions_angstrom": {"Ge": [[8.569, 12.778, 4.116], [1.757, 13.11, 1.978], [3.181, 7.42, 7.326], [8.658, 2.468, 4.22], [6.543, 9.033, 4.579], [2.522, 2.173, 5.06], [13.111, 9.411, 9.571], [2.737, 13.347, 12.475], [3.248, 8.748, 5.14], [2.707, 4.29, 8.026], [1.099, 13.614, 6.283], [8.417, 10.225, 7.798], [13.655, 12.535, 7.682], [8.248, 1.934, 1.089], [9.924, 12.843, 1.891], [12.098, 0.959, 0.644], [8.9, 4.215, 7.177], [0.9, 1.128, 9.676], [3.623, 12.657, 0.372], [6.636, 8.945, 13.803], [9.51, 6.037, 14.019], [6.466, 3.269, 14.107], [0.7, 0.211, 13.169], [4.445, 10.345, 0.246], [2.586, 0.15, 8.122], [10.19, 11.673, 8.783], [4.425, 1.853, 14.223], [2.77, 2.821, 1.639], [9.95, 9.366, 2.318]], "Sb": [[10.169, 7.001, 10.03], [1.62, 6.84, 10.607], [5.44, 5.855, 10.057], [2.138, 11.954, 4.425], [7.377, 3.915, 11.669], [11.352, 3.803, 6.156], [7.235, 0.449, 9.071], [9.019, 8.349, 6.014], [0.031, 5.32, 4.433], [11.065, 4.302, 10.748], [13.742, 11.641, 1.641], [6.508, 11.435, 10.999], [12.931, 7.676, 0.507], [8.449, 5.905, 2.232], [2.286, 11.432, 10.628], [5.291, 12.335, 5.619], [2.856, 6.973, 1.41], [3.979, 1.331, 11.606], [11.905, 2.473, 8.625], [13.502, 4.852, 14.057]], "Se": [[7.842, 10.986, 13.134], [12.192, 13.616, 2.663], [3.592, 8.37, 9.478], [3.769, 1.254, 3.3], [12.847, 13.464, 13.287], [7.599, 12.366, 6.946], [9.595, 0.176, 0.012], [10.562, 10.883, 0.621], [5.05, 9.915, 6.555], [7.249, 9.293, 9.646], [1.056, 6.376, 7.958], [11.406, 12.618, 6.953], [13.728, 13.482, 9.905], [7.274, 0.919, 3.09], [6.552, 0.671, 11.623], [9.828, 3.38, 2.298], [7.27, 3.959, 5.46], [3.301, 4.531, 10.614], [0.305, 1.26, 5.12], [0.658, 2.205, 11.85], [6.382, 11.799, 3.324], [0.2, 2.954, 8.353], [8.766, 2.64, 9.034], [9.976, 10.488, 4.412], [0.838, 7.381, 3.04], [14.105, 10.83, 4.134], [12.101, 7.643, 8.355], [7.691, 8.604, 1.845], [10.787, 7.907, 13.316], [7.788, 6.424, 12.381], [11.512, 10.849, 10.571], [11.407, 7.502, 2.682], [0.23, 10.316, 7.818], [9.093, 13.279, 10.25], [13.45, 3.79, 2.682], [6.12, 4.904, 1.545], [1.847, 5.75, 13.643], [4.922, 5.607, 7.395], [3.985, 1.703, 6.985], [4.043, 12.773, 8.979], [13.243, 5.567, 11.426], [5.512, 14.061, 0.593], [0.129, 9.165, 11.529], [10.352, 1.48, 5.536], [10.752, 4.038, 13.771], [4.906, 7.191, 4.191], [0.872, 1.048, 1.193], [2.572, 4.543, 4.945], [4.273, 10.113, 11.973], [2.264, 9.471, 0.786], [8.322, 6.347, 8.189]]}}, "run_times": ["melt and quench on a learned NEP in LAMMPS, and an anneal on PET-MAD-S 1.6, 6 runs (100 atoms): 732 to 831 s each on 4 vCPUs (Intel Xeon).", "r²SCAN+rVV10 relaxation in VASP, 6 runs (100 atoms): 539 to 1,952 s each on 16 vCPUs (AMD EPYC, Intel Xeon).", "r²SCAN response to a field in VASP, 4 runs (100 atoms): 1,184 to 2,328 s each on 16 vCPUs (AMD EPYC, Intel Xeon).", "r²SCAN+rVV10 force constants in VASP, 4 runs (100 atoms): 386 to 722 s each on 16 vCPUs (AMD EPYC, Intel Xeon).", "r²SCAN+rVV10 elastic constants in VASP, 6 runs (100 atoms): 698 to 1,318 s each on 16 vCPUs (AMD EPYC, Intel Xeon).", "HSE06 levels in VASP, 4 runs (100 atoms): 155 to 222 s each on 16 vCPUs (AMD EPYC, Intel Xeon).", "r²SCAN optical spectrum in VASP, 4 runs (100 atoms): 386 to 682 s each on 16 vCPUs (AMD EPYC, Intel Xeon)."]}